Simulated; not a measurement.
{"formula": "CaMgSi2P4", "space_group": "I-4", "property": "Pockels effect", "method": {"name": "r²SCAN perturbation theory for χ⁽²⁾, the Raman tensors, the Born charges and the vibrations at Γ, in a clamped cell at 0 K and at low optical frequency", "program": "The DFT code, with our own scripts for combining those by Veithen, Gonze and Ghosez's formula", "known_error": "In our tests on ten bulk crystals with gaps over 1.5 eV in r²SCAN, a main entry was typically 16% from the measured one and 0.6 to 1.3 times it, but three or four times off against films of AlN and GaN, and other entries were rougher."}, "notes": ["r is in Voigt's notation, with x, y and z along a, b and c. Symmetry gives the entries that aren't listed, and all change sign in the inverted crystal.", "Each largest value is over all polarisations of the light and directions of the field. The field's sense, which isn't given, is the one that makes r positive, and its parts' signs follow that.", "A field E changes the refractive index n by −n³rE/2.", "The remaining notes are on the crystal's structure and ground state.", "The gap in r²SCAN is typically 20 to 30% too narrow, by our tests."], "structure": {"cell": {"a": 6.256, "c": 8.685}, "sites": [["Ca", "2a", 0, 0, 0], ["Mg", "2c", 0, 0.5, 0.25], ["Si", "2b", 0, 0, 0.5], ["Si", "2d", 0, 0.5, 0.75], ["P", "8g", 0.187, 0.2361, 0.6356]], "relaxed_in": "r²SCAN", "starting_structure": "a calculated one from the Open Quantum Materials Database"}, "values": {"largest_r_pm_per_V": 1.6, "largest_n3r_pm_per_V": 40.7, "largest_n3r_over_the_permittivity_along_the_field_pm_per_V": 2.43, "of_the_largest_r": {"light_polarised": "at θ = 90° from z and φ = 43° from x", "field": "along c", "electrons_part_pm_per_V": 1.04, "ions_part_pm_per_V": 0.56, "clamped_permittivity_along_the_field": 16.8, "vibrations_that_give_most": [{"frequency_cm-1": 246, "part_pm_per_V": 0.64, "kinetic_energy": "72% on P and 23% on Si"}, {"frequency_cm-1": 484, "part_pm_per_V": -0.17, "kinetic_energy": "55% on P and 45% on Si"}]}, "r_pm_per_V": {"r63": -1.59, "r41": -0.68, "r51": 0.55, "r13": -0.11}, "electrons_parts_pm_per_V": {"r63": -1.07, "r41": -1.13, "r51": 0.47, "r13": 0.45}, "ions_parts_pm_per_V": {"r63": -0.52, "r41": 0.45, "r51": 0.07, "r13": -0.55}, "refractive_indices_for_light_polarised": {"across c": 2.944, "along c": 2.863}}, "ground_state": {"method": "r²SCAN", "program": "dft", "energy_above_hull_meV_per_atom": 65, "magnetic_order": "none"}, "notes_on_the_results": {"notes": ["The electrons' response keeps r²SCAN's own gap, which is about 1.7 eV on its k-mesh, though a mesh can miss the band edges. The cell is clamped, as above its acoustic resonances, so the part that a piezoelectric strain adds is left out.", "The product n³r is largest for about the same light and field as r.", "The ratio of n³r to the clamped permittivity along the field is largest for about the same light and field as r."]}, "run_times": {"this_property": ["r²SCAN DFPT Raman tensors and χ⁽²⁾ with their ground state (8 atoms, 4×4×4 k-mesh, 6×6×6 k-mesh for the density and further k-points of its own for the field's response): 2.6 min on 16 vCPUs (Intel Xeon).", "r²SCAN DFPT Γ-point phonons, permittivity and Born charges with their ground state (8 atoms, 108 k-points, further k-points of its own for the field's response): 32 s on 16 vCPUs (Intel Xeon).", "Together these used 50 vCPU-minutes."]}}